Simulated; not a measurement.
{"formula": "LaAsP4", "space_group": "P2_1/m", "property": "infrared spectrum", "method": {"name": "r²SCAN, from the harmonic vibrations at Γ and the Born charges", "program": "dft", "known_error": "In our tests of r²SCAN on 200 measured infrared and Raman lines of 41 crystals, half of the frequencies were within 1.6% and nine in ten within 7%, soft ones worst, but no intensity was compared with a measurement."}, "notes": ["By symmetry, the optical modes are 10Ag + 8Bg, seen in Raman spectra alone; and 7Au + 8Bu, seen in infrared spectra alone.", "Only a few kinds of bond are examined in naming a mode's motion, so it may also stretch others.", "The lines are at their harmonic, transverse frequencies. Stability away from Γ wasn't calculated. Intensities are areas, averaged over directions and for a mole of the formula as it's written. A relative one has the largest as 100, and is null where symmetry forbids the line. Brackets give the direction of the field that is absorbed. Only the main shares of the kinetic energy are given."], "caution": "Some of these results are doubtful; see the notes after them.", "structure": {"cell": {"a": 5.132, "b": 9.862, "c": 5.597, "beta": 102.21}, "sites": [["La", "2e", 0.0085, 0.25, 0.1488], ["As", "2e", 0.7101, 0.25, 0.5921], ["P", "4f", 0.2975, 0.0265, 0.8989], ["P", "4f", 0.3803, 0.0841, 0.5507]], "relaxed_in": "r²SCAN", "starting_structure": "a calculated one, made by putting other elements into a structure from the Materials Project or the Crystallography Open Database and relaxing it with the learned potential PET-OMat"}, "values": {"infrared_active_lines": 15, "strongest_line_cm-1": null}, "ground_state": {"method": "r²SCAN", "program": "dft", "energy_above_hull_meV_per_atom": 4, "magnetic_order": "none"}, "notes_on_the_results": {"notes": ["In r²SCAN the gap is only 0.27 eV, under the 0.3 eV that we ask of an infrared spectrum. So the spectrum's numbers are only as calculated, and none but the number of lines counts as a value.", "The second strongest line, at 210 cm⁻¹, is 81% as strong as the strongest, so a small error could make them change places.", "The Born charges, as means over directions and each element's atoms, are 3.22 for La, −1.11 for As and −0.53 for P. A line's dipole needn't follow from the mean Born charges, since their principal values run from −1.50 to −0.83 for As and from −1.81 to 1.20 for P.", "The remaining notes are on the crystal's structure and ground state.", "In r²SCAN, a gap as narrow as this crystal's is often half the real one, or less."]}, "run_times": {"this_property": ["r²SCAN DFPT Γ-point phonons, permittivity and Born charges with their ground state (12 atoms, 84 k-points, further k-points of its own for the field's response): 92 s on 16 vCPUs (AMD EPYC)."]}}